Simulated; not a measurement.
{"formula": "CaPtO3", "space_group": "Cmcm", "property": "surface energy and band edges", "of": {"face": "(1 0 0)", "termination": "CaPtO3, with CaPtO3 at 1.57 Å beneath it as cut"}, "method": {"name": "r²SCAN on a slab, with HSE06 for the band edges that are marked so", "program": "dft", "known_error": "In our tests on ten faces, ionisation energies were on average 0.4 eV off in HSE06 and 0.8 in r²SCAN, and up to 1.1 and 1.7 too low (MgO), and seven faces' affinities 0.3 and 0.4 eV off on average, and up to 0.9 and 1.2; the surface energy is untested."}, "notes": ["The band edges given are the crystal's own.", "The surface stress is rough: in our test on one face of a metal, it went from 0.8 to 1.9 N/m with the mesh and the thickness.", "The cut breaks 16.5 Ca–O (2.28 to 2.48 Å) and 11.0 Pt–O (2.05 Å) bonds per nm², for the two new faces together.", "The slab is bare and stoichiometric. A learned potential (PET-OMat) chose its cut and starting positions, from which r²SCAN relaxed it, with its middle held. A reconstruction may have been missed.", "The values leave out spin–orbit coupling.", "The remaining notes are on the crystal's structure and ground state.", "The measured crystal that matches it was made under high pressure, and may be only metastable at normal pressure.", "In our tests on compounds of Rh, Ir, Pd, Pt or Au with oxygen or a halogen, the gap in r²SCAN was typically 30 to 50% narrower than HSE06's, which may itself be too wide."], "caution": "Some of these results are doubtful; see the notes after them.", "structure": {"cell": {"a": 3.142, "b": 9.892, "c": 7.35}, "sites": [["Ca", "4c", 0, 0.2496, 0.25], ["Pt", "4a", 0, 0, 0], ["O", "4c", 0, 0.9168, 0.25], ["O", "8f", 0, 0.372, 0.5473]], "relaxed_in": "r²SCAN", "starting_structure": "a measured one from the Crystallography Open Database", "slab": {"atoms": 110, "thickness_A": 17.3, "surface_cell": {"a": 7.35, "b": 9.89, "gamma": 90.0}}}, "values": {"surface_energy_J_per_m2": 2.36, "ionisation_energy_eV": 4.8, "electron_affinity_eV": 3.13, "ionisation_energy_hse06_eV": 5.1, "electron_affinity_hse06_eV": 2.0, "work_function_eV": 4.79, "gap_at_face_eV": 0.0, "tensile_surface_stress_averaged_over_directions_N_per_m": -0.2, "outer_atoms_move_out_from_slab_middle_A": {"Ca": -0.1, "Pt": 0.22, "O": {"least": -0.26, "greatest": 0.31}}}, "ground_state": {"method": "r²SCAN", "program": "dft", "energy_above_hull_meV_per_atom": 0, "magnetic_order": "none"}, "notes_on_the_results": {"notes": ["The face has states of its own at the Fermi level. Moments or a larger reconstruction could open a gap and lower the energy.", "HSE06 was run on a mesh that is coarse for a slab with no gap, so its band edges are less sure.", "HSE06 changes the step in potential across the face by 0.7 eV, far more than usual, so its band edges are less sure."]}, "run_times": {"this_property": ["The learned potential PET-OMat, first guess at the structure, which DFT may not use (10 atoms): 11 s on 4 vCPUs (AMD EPYC).", "The learned potential PET-OMat, screening and relaxations of candidate slabs, 3 runs (at most 128 atoms): from 52 s (1 face) to 5.3 min (13 faces) on 16 vCPUs (Intel Xeon), summing to 7.5 min.", "r²SCAN relaxation in a fixed cell, 2 runs (cell with vacuum, 5 steps): 44 s (20 atoms, 36 k-points) and 81 s (50 atoms, 9 k-points) on 4 vCPUs (Intel Xeon).", "r²SCAN single point, 3 runs: from 8 s (10 atoms, 405 k-points) to 70 s (50 atoms, 20 k-points, cell with vacuum) on 4 vCPUs (Intel Xeon), summing to 90 s.", "r²SCAN single point (20 atoms, 81 k-points, cell with vacuum): 16 s on 16 vCPUs (Intel Xeon).", "r²SCAN relaxation in a fixed cell, 5 runs (cell with vacuum): from 44 s (70 atoms, 6 k-points, 8 steps) to 95 s (80 atoms, 12 k-points, 5 steps) on 16 vCPUs, summing to 5.2 min.", "r²SCAN single point, 7 runs: from 10 s (50 atoms, 9 k-points, cell with vacuum) to 3.2 min (110 atoms, 48 k-points, cell with vacuum) on 16 vCPUs, summing to 7.9 min.", "r²SCAN single point, 3 runs: from 16 s (10 atoms, 112 k-points) to 1.8 min (30 atoms, 28 k-points, cell with vacuum) on 4 vCPUs (Intel Xeon), summing to 2.7 min.", "r²SCAN single point with band energies, 2 runs (cell with vacuum): 56 s (80 atoms, 20 k-points, bands at 16 k-points) and 70 s (30 atoms, 81 k-points, bands at 47 k-points) on 16 vCPUs.", "r²SCAN single point with band energies, 2 runs (10 atoms, bands at 1 k-point): 11 s (96 k-points) and 11 s (81 k-points) on 4 vCPUs (Intel Xeon).", "HSE06 single point with band energies (10 atoms, 96 k-points, bands at 4 k-points): 12 s on 16 vCPUs (AMD EPYC).", "HSE06 single point, 3 runs (cell with vacuum): from 74 s (20 atoms, 36 k-points) to 4.7 min (70 atoms, 9 k-points) on 16 vCPUs (Intel Xeon), summing to 8.3 min.", "Together these used 8.9 vCPU-hours.", "These runs were for 3 cuts of its faces together."]}}